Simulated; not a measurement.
{"formula": "V2I3Br3", "space_group": "Pm", "property": "electric field gradients and quadrupole couplings", "method": {"name": "r²SCAN+U+rVV10 (U = 1 eV on V)", "program": "dft", "known_error": "In our tests on 74 crystals, none a known magnet or with a U, 83 quadrupole couplings lay typically 10% from the measured ones, but small ones can be far off, and in four salts with nearly degenerate d orbitals Fe's Mössbauer splittings were mostly 1.6 to 3 times too large."}, "notes": ["The gradients are for atoms at rest. Vzz is the tensor's principal value of largest size. A coupling is the size of eQVzz/h, for the isotope's tabulated quadrupole moment Q (Stone, IAEA, INDC(NDS)-0833, 2021). A site's number counts its element's sites in the structure's order.", "Spin–orbit coupling is left out, which can move the gradients at and beside I. In our tests it moved some heavy elements' by next to nothing, and Bi's in Bi₂Se₃ by over half.", "The gradients are those of the magnetic state, whose order, uneven filling of the orbitals or slight distortion can give a site a gradient or an asymmetry that the structure's symmetry forbids. Where it makes a site's atoms differ, the largest is given. An NQR line leaves out the hyperfine field of that order, which would split it.", "The remaining notes are on the crystal's structure and ground state.", "In our tests on five chlorides and bromides, the gap in r²SCAN with a U was up to 1.5 eV too narrow.", "r²SCAN+U+rVV10 can choose the wrong magnetic order, or give one to a crystal that really has none."], "caution": "The crystal's structure or ground state is in some doubt; see the notes after the results.", "structure": {"cell": {"a": 6.678, "b": 6.413, "c": 6.89, "beta": 118.31}, "sites": [["V", "2c", 0, 0.2528, 0], ["I", "1a", 0.0144, 0, 0.6852], ["I", "1a", 0.3257, 0, 0.3167], ["I", "1b", 0.6717, 0.5, 0.68], ["Br", "1a", 0.7069, 0, 0.0078], ["Br", "1b", 0.2978, 0.5, 0.995], ["Br", "1b", 0.9861, 0.5, 0.2845]], "relaxed_in": "r²SCAN+U+rVV10 (U = 1 eV on V)", "starting_structure": "a calculated one from the Open Quantum Materials Database"}, "values": {"sites": {"V": {"Vzz_1e21_V_per_m2": 7.3, "asymmetry": 0.49, "isotope": "51V", "quadrupole_coupling_size_MHz": 9.18, "highest_NQR_line_MHz": 1.92}, "I1": {"Vzz_1e21_V_per_m2": -29.1, "asymmetry": 0.49, "isotope": "127I", "quadrupole_coupling_size_MHz": 483, "highest_NQR_line_MHz": 139}, "I2": {"Vzz_1e21_V_per_m2": -29.6, "asymmetry": 0.43, "isotope": "127I", "quadrupole_coupling_size_MHz": 492, "highest_NQR_line_MHz": 143}, "I3": {"Vzz_1e21_V_per_m2": -30.0, "asymmetry": 0.49, "isotope": "127I", "quadrupole_coupling_size_MHz": 499, "highest_NQR_line_MHz": 143}, "Br1": {"Vzz_1e21_V_per_m2": -26.0, "asymmetry": 0.29, "Vzz_axis": "at 90° to its shortest bond (to V)", "isotope": "79Br", "quadrupole_coupling_size_MHz": 194, "highest_NQR_line_MHz": 98.4}, "Br2": {"Vzz_1e21_V_per_m2": -26.3, "asymmetry": 0.32, "Vzz_axis": "at 89° to its shortest bond (to V)", "isotope": "79Br", "quadrupole_coupling_size_MHz": 196, "highest_NQR_line_MHz": 99.8}, "Br3": {"Vzz_1e21_V_per_m2": -18.8, "asymmetry": 0.26, "Vzz_axis": "at 89° to its shortest bond (to V)", "isotope": "79Br", "quadrupole_coupling_size_MHz": 140, "highest_NQR_line_MHz": 71.0}}}, "ground_state": {"method": "r²SCAN+U+rVV10", "program": "dft", "energy_above_hull_meV_per_atom": 50, "magnetic_order": "antiferromagnetic"}, "notes_on_the_results": {"notes": ["By Löwdin's projections, Br1's p orbital along the axis of Vzz holds 1.95 electrons, and the two across it 1.73 each on average; Br2's p orbital along the axis of Vzz holds 1.95 electrons, and the two across it 1.73 each on average; Br3's p orbital along the axis of Vzz holds 1.89 electrons, and the two across it 1.74 each on average. These counts move charge from anions to cations, so they compare only between sites with like neighbours, and to about 0.03 electron. In our tests such counts followed large changes of a gradient, but not always those of about 10%.", "The remaining notes are on the crystal's structure and ground state.", "The electrons with a U may settle in several states, and this is the lowest that a search found in this cell."]}, "run_times": {"this_property": ["r²SCAN+U+rVV10 single point with electric field gradients (16 atoms, 96 k-points, spin-polarised): 89 s on 16 vCPUs (Intel Xeon).", "r²SCAN+U+rVV10 single point (16 atoms, 96 k-points, spin-polarised): 2.4 min on 16 vCPUs (Intel Xeon).", "Together these used 62 vCPU-minutes."]}}